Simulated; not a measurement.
{"formula": "CaAl2SiO6", "space_group": "Cc", "property": "point defect", "of": {"defect": "O vacancy", "site": ["O", "4a", 0.3719, 0.2226, 0.0802]}, "method": {"name": "HSE06 supercell at one k-point, with the atoms held where r²SCAN left them after a search in PBEsol, and corrected for its size", "program": "VASP 6.6.1, with our DFT code for the band gap and the permittivities, and pydefect 0.10.1 for the correction", "known_error": "Seven anion vacancies' levels were 0.5 eV from measured ones on average."}, "notes": ["Charges from +2 to 0 were calculated, in a supercell of 80 atoms whose images lie 9.6 Å apart. There, at one mean-value k-point, away from Γ, VASP relaxed ten defect structures with PBEsol, and then, with r²SCAN, the best at each charge that the defect held. A relaxation stops, often at its first step in the second functional, once it is predicted to gain under 4 meV more in the first or 8 meV in the second, and that gain is counted. One that runs out of steps may have up to 50 meV left. The size correction (after Kumagai and Oba) uses a static permittivity of 8.5 to 9.5 by axis. Of three sites it is on the one that is lowest at a charge of +2, by 0.86 and 1.37 eV in PBEsol. Its other charges were started only there, and on another site its levels may differ. Of the six sites that O has, only three were calculated.", "Only the nearest neighbours are listed, so longer bonds may be left out.", "The remaining notes are on the crystal's structure and ground state.", "The gap in r²SCAN is typically 20 to 30% too narrow, by our tests."], "caution": "Some of these results are doubtful; see the notes after them.", "values": {"host_band_gap_eV": 6.64, "stable_charges": [2, 1, 0], "further_charges_may_be_stable": true, "transition_levels": [{"charges": "+2/+1", "above_valence_band_eV": 3.96, "below_conduction_band_eV": 2.68}, {"charges": "+1/0", "above_valence_band_eV": 3.96, "below_conduction_band_eV": 2.68}]}, "structure": {"cell": {"a": 9.631, "b": 8.631, "c": 5.268, "beta": 105.91}, "sites": [["Ca", "4a", 0, 0.1866, 0], ["Al", "4a", 0.0081, 0.4107, 0.5208], ["Al", "4a", 0.2972, 0.402, 0.9695], ["Si", "4a", 0.2223, 0.0963, 0.5418], ["O", "4a", 0.1065, 0.4266, 0.8833], ["O", "4a", 0.1402, 0.2576, 0.4626], ["O", "4a", 0.1626, 0.0111, 0.7714], ["O", "4a", 0.3737, 0.4742, 0.7329], ["O", "4a", 0.3719, 0.2226, 0.0802], ["O", "4a", 0.3973, 0.0898, 0.634]], "relaxed_in": "r²SCAN", "starting_structure": "a calculated one from the Materials Project"}, "ground_state": {"method": "r²SCAN", "program": "our DFT code", "energy_above_hull_meV_per_atom": 56, "magnetic_order": "none"}, "notes_on_the_results": {"notes": ["VASP then ran HSE06 on three of the defect's structures and on the perfect cell, with the atoms held. Those are the states that were stable in r²SCAN or might become so, and the hybrid hasn't tested any other charge. The valence-band top is the perfect cell's highest level, moved by r²SCAN's step from its k-point to the true top, and the gap of 6.6 eV is HSE06's by our DFT code.", "As the Fermi level rises through the gap, the defect's charge seems to go from +2 to +1, then 0. (+2/+1) lies 3.96 eV above the valence-band top and 2.68 eV below the conduction-band bottom. (+1/0) lies 3.96 eV above the valence-band top and 2.68 eV below the conduction-band bottom. No negative state was found to be stable in the gap.", "Counting from the valence-band top, the study from r²SCAN's energies, in the same gap, has (+2/+1) at 3.85 eV; (+1/0) at 4.03 eV.", "At a charge of +2, one Al atom nearby moves 1.1 Å away from the site, and then has 4 O at 1.69 to 1.94 Å. At a charge of +1, with one unpaired electron and 34% of the atoms' spin on one Al, its 2 nearest Al (at first 1.74 to 1.83 Å away) move about 0.15 Å outwards. At a charge of 0, its 2 nearest Al (at first 1.74 to 1.83 Å away) move by up to 0.2 Å inwards.", "No run was made at a negative charge, since the search stops where PBEsol shows no level of the defect's own for more electrons, so such a state isn't ruled out.", "The study in r²SCAN has these doubts, which the hybrid hasn't tested. A separate search, for the crystal's neutral vacancies, which our DFT code relaxed from a learned potential's guesses, found this defect lower, with a formation energy at the valence-band top of 1.14 eV at a charge of 0, though perhaps on another site. So a stable charge or a level may be missing or wrong here.", "The charge +1 is stable by only 0.01 eV, which is within this method's error, so it may not be stable at all. HSE06 often makes so wide a gap too narrow, by a few tenths of an eV or, in the widest, by over 2 eV, so levels may lie further from one edge or both than is given, and one just inside the true gap may be missed.", "The remaining notes are on the crystal's structure and ground state.", "Another structure of this formula, one from the Materials Project in space group C2, lies 36 meV per atom below the crystal."]}, "run_times": {"this_property": ["Our DFT code, r²SCAN single point (20 atoms, 45 k-points): 17 s on 4 vCPUs (Intel Xeon).", "Our DFT code, HSE06 single point with band energies (20 atoms, 30 k-points, bands at 1 k-point): 30 s on 16 vCPUs (AMD EPYC).", "Our DFT code, r²SCAN single point with band energies (20 atoms, 90 k-points, bands at 4 k-points): 17 s on 4 vCPUs (Intel Xeon).", "Our DFT code, r²SCAN DFPT Γ-point phonons, permittivity and Born charges with their ground state (20 atoms, 45 k-points, further k-points of its own for the field's response): 30 s on 16 vCPUs (AMD EPYC).", "pydefect, finite-size charge corrections, 10 runs: 2 to 5 s each on 4 vCPUs, summing to 29 s.", "Its runs, timed or not, include those on the perfect crystal, and the semilocal search for the defect's structures."]}}